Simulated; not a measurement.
{"formula": "VAgSb", "space_group": "P4/nmm", "property": "magnetic ordering temperature, exchange couplings and magnons", "method": {"name": "r²SCAN linear response, with a classical Monte Carlo", "program": "The DFT code and UppASD 6.0.2"}, "notes": ["The spins are turned slightly, with all the electrons free to relax, and the energy is mapped on E = −Σ J e·e over pairs of unit vectors, so a positive J favours parallel spins.", "The Curie–Weiss temperature is much rougher than an ordering temperature, and can have the wrong sign where couplings compete.", "A coupling's neighbours are the number of such pairs that an atom of its first site has, on average.", "The values leave out spin–orbit coupling.", "The remaining notes are on the crystal's structure and ground state.", "r²SCAN can give a metal moments that are too large, or that the real one lacks, and can choose the wrong order."], "caution": "Some of these results are doubtful; see the notes after them.", "structure": {"origin_choice": 2, "cell": {"a": 3.225, "c": 11.857}, "sites": [["V", "2c", 0.25, 0.25, 0.0534], ["Ag", "2c", 0.25, 0.25, 0.5701], ["Sb", "2c", 0.25, 0.25, 0.8079]], "relaxed_in": "r²SCAN", "starting_structure": "a calculated one from the Alexandria database"}, "values": {"neel_temperature_K": 979, "mean_field_temperature_K": 1550, "curie_weiss_temperature_K": -1230, "model_keeps_the_order": true, "magnon_bandwidth_meV": 575, "fastest_magnon_speed_km_per_s": 160, "slowest_magnon_speed_km_per_s": 110, "mean_spins_with_what_they_induce_μB": {"V": 1.55}, "chief_couplings": [{"pair": "V–V", "distance_Å": 2.61, "neighbours": 4, "spins": "opposed", "J_meV": -90.6}, {"pair": "V–V", "distance_Å": 3.23, "neighbours": 4, "spins": "parallel", "J_meV": -6.0}, {"pair": "V–V", "distance_Å": 4.56, "neighbours": 4, "spins": "parallel", "J_meV": 7.9}, {"pair": "V–V", "distance_Å": 5.25, "neighbours": 8, "spins": "opposed", "J_meV": -3.3}, {"pair": "V–V", "distance_Å": 6.96, "neighbours": 4, "spins": "opposed", "J_meV": 4.2}, {"pair": "V–V", "distance_Å": 7.21, "neighbours": 8, "spins": "parallel", "J_meV": 2.7}, {"pair": "V–V", "distance_Å": 10.83, "neighbours": 4, "spins": "opposed", "J_meV": -2.5}]}, "ground_state": {"method": "r²SCAN", "program": "dft", "energy_above_hull_meV_per_atom": 163, "magnetic_order": "antiferromagnetic"}, "notes_on_the_results": {"notes": ["The state that began with all its spins parallel has moments of quite other sizes, and lies 62 meV per spin above this order in r²SCAN, which is far less than in the model. So its spins don't follow the model, and none of these values can be relied on.", "In this calculation it is a metal.", "All of one atom's couplings add up to: V +402 meV. In such a sum each counts as positive where it favours this order. The model fades them out between 12 and 24 Å, and each sum is of the faded ones, though the chief couplings are given whole. In the model, parallel spins lie 360 meV per spin above this order, with the structure held.", "In the model this order is stable against every small turn, so no spiral, canting or other order lies lower.", "In one direction its order has next to no stiffness, since its layers or chains are hardly coupled or since couplings cancel, and a lone layer or chain of such spins never quite orders. So the Monte Carlo's figure is only an estimate: the temperature at which the order spreads across the finite sample that was simulated, or across one of its layers. Whether and where the real crystal orders would depend on its anisotropy and on quantum fluctuations, which are left out.", "The magnons are from linear spin-wave theory without anisotropy. The higher magnons would be broadened by the electrons' spin flips.", "The response is on a k-mesh of 1,125 points, with a smearing of 0.1 eV.", "A metal's distant couplings converge slowly. In our test on 142 metals of up to 16 atoms, by the force theorem, a k-mesh 1.5 times as fine, with the couplings faded out by 36 Å, changed the mean-field temperature by a median 1%. It changed those stiffnesses and magnon speeds that we would give as values by a median 3%, and one in ten by over 14%, and it reversed the order's stability against small turns in 9 of the metals."]}, "run_times": {"this_property": ["r²SCAN single point (6 atoms, 144 k-points, spin-polarised, light settings): 11 s on 4 vCPUs (AMD EPYC).", "r²SCAN single point with exchange couplings (6 atoms, 1,125 k-points, spin-polarised): 6.3 min on 8 vCPUs (Intel Xeon).", "UppASD, classical Heisenberg Monte Carlo temperature scan with the model's ground state and spin waves (2 spins and 924 couplings per cell, supercells of some thousands of spins): 7.2 min on 2 vCPUs (AMD EPYC).", "Together these used 65 vCPU-minutes."]}}